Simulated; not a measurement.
{"formula": "Sr2NiMoO6", "space_group": "Fm-3m", "property": "magnetic ordering temperature, exchange couplings and magnons", "method": {"name": "r²SCAN+U (U = 2.4 eV on Ni and 2.7 eV on Mo) fit to collinear orders' energies, with a classical Monte Carlo", "program": "The DFT code and UppASD 6.0.2", "known_error": "On oxides and fluorides with a U it was mostly too low, and came within a quarter of the measured ordering temperature for 7 of 9 in our first test but only 1 of 11 in a second, where it gave 0.1 to 2 times the measured one, and it was far too high for a ferromagnetic iodide."}, "notes": ["The couplings are from the energies of collinear orders, with the relaxed crystal held. 10 runs were made, in cells of up to 40 atoms. The k-meshes have 16 to 36 points.", "The magnons are from linear spin-wave theory without anisotropy.", "The Curie–Weiss temperature is much rougher than an ordering temperature, and can have the wrong sign where couplings compete.", "A coupling's neighbours are the number of such pairs that an atom of its first site has, on average.", "With the same couplings, quantum spins S would have mean-field and Curie–Weiss temperatures (S + 1)/S times as large as these classical ones.", "With a U the couplings and magnons may still be too strong. Classical spins order too low, which can hide that in the temperature.", "The remaining notes are on the crystal's structure and ground state.", "A measured crystal that otherwise matches it is reported with a distortion to a lower symmetry, which the calculated one lacks.", "A real form can lie above another if it is made at high pressure or temperature. DFT can also misrank two forms, as r²SCAN puts rutile above anatase, and hcp Co above bcc.", "In our tests on oxides of divalent Mn or Ni, the gap in r²SCAN with a U was mostly too narrow, by up to 1.8 eV.", "r²SCAN+U can choose the wrong magnetic order, or give one to a crystal that really has none."], "structure": {"cell": {"a": 7.878}, "sites": [["Sr", "8c", 0.25, 0.25, 0.25], ["Ni", "4a", 0, 0, 0], ["Mo", "4b", 0.5, 0.5, 0.5], ["O", "24e", 0.2579, 0, 0]], "relaxed_in": "r²SCAN+U (U = 2.4 eV on Ni and 2.7 eV on Mo)", "starting_structure": "a calculated one from the Materials Project"}, "values": {"neel_temperature_K": 49, "mean_field_temperature_K": 67, "curie_weiss_temperature_K": -83, "model_keeps_the_order": true, "magnon_bandwidth_meV": 19, "fastest_magnon_speed_km_per_s": 13, "mean_spins_with_what_they_induce_μB": {"Ni": 2.0}, "chief_couplings": [{"pair": "Ni–Ni", "distance_Å": 5.57, "neighbours": 12, "spins": "half opposed", "J_meV": -0.35}, {"pair": "Ni–Ni", "distance_Å": 7.88, "neighbours": 6, "spins": "opposed", "J_meV": -2.88}]}, "measured": ["The measured magnetic order of its Ni atoms is antiferromagnetic, k = (1/2, 0, 1/2), by neutron diffraction, on a powder, at low temperature, for the crystal whose published structure has space group I4/m (Martínez‐Lope et al., European Journal of Inorganic Chemistry, 2003).", "The measured Néel temperature of its Ni atoms is 81.2 K, by neutron diffraction, on a powder, for the crystal whose published structure has space group I4/m (Martínez‐Lope et al., European Journal of Inorganic Chemistry, 2003).", "A real order can be non-collinear, or repeat over a longer distance than any of the few arrangements that are calculated.", "Measured on Sr2NiMoO6 (I4/m): Néel temperature 71 K."], "ground_state": {"method": "r²SCAN+U", "program": "dft", "energy_above_hull_meV_per_atom": 6, "magnetic_order": "antiferromagnetic"}, "notes_on_the_results": {"notes": ["They are fitted to E = −Σ J e·e over pairs of unit vectors, so a positive J favours parallel spins. There are 2 couplings, out to 7.9 Å, which take in those of longer bonds. The fit misses the energies by 0.08 meV per spin, where those energies span 19 meV per spin.", "All of one atom's couplings add up to: Ni +17.3 meV. In such a sum each counts as positive where it favours this order. In the model, parallel spins lie 19 meV per spin above this order, with the structure held.", "In the model this order is stable against every small turn, so no spiral, canting or other order lies lower.", "The remaining notes are on the crystal's structure and ground state.", "The crystal lies 6 meV per atom above another structure of this formula, a measured one (COD 4031530) in space group I4/m."]}, "run_times": {"this_property": ["r²SCAN+U single point, 8 runs (spin-polarised): from 13 s (20 atoms, 32 k-points) to 47 s (40 atoms, 16 k-points) on 4 vCPUs (AMD EPYC), summing to 3.1 min.", "r²SCAN+U single point, 2 runs (40 atoms, 16 k-points, spin-polarised): 11 to 15 s each on 16 vCPUs (AMD EPYC).", "UppASD, classical Heisenberg Monte Carlo temperature scan with the model's ground state and spin waves (2 spins and 18 couplings per cell, supercells of some thousands of spins): 18 s on 16 vCPUs (AMD EPYC).", "Together these used 24 vCPU-minutes."]}}